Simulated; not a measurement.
{"reaction": "[Ru(NO₃)(H₂O)₅]²⁺ + NO₃⁻ ⇌ [Ru(NO₃)₂(H₂O)₄]⁺ + H₂O", "what": "Binding of NO₃⁻, to give Ru(III) with 2 × nitrate, at a net charge of +1", "ligand": {"name": "nitrate", "as_a_neutral_molecule": "HNO₃", "SMILES_without_its_movable_protons,_and_with_its_donors_numbered": "[O-:1][N+]([O-:2])=[O:3]"}, "about": "An equilibrium in water at 25 °C and infinite dilution, of the sort that decides what wet etches, cleans and polishes dissolve and keep in solution. A complex here has one central atom, and is given in its lowest form found, with whatever number of bound waters that has. Ions and ligands are crossed to fill series, so many of these species would really precipitate, polymerise or react further, or form too slowly to be seen, and none of that is considered.", "series": ["Binding of NO₃⁻, to give M(III) with 2 × nitrate, at a net charge of +1", "Binding of L, with a charge of −1, to give Ru(III) with 2 × L, at a net charge of +1", "Binding of NO₃⁻, to give Ru(III) with n × nitrate, at a net charge of +3 − n"], "method": {"solvent": "There are two models of the water, both inside a continuum. The fuller one gives each solute 12 explicit outer waters, beyond any that are bound to its centre. The other has no outer waters. The continuum has no hydrogen bonds, and hydrates small or highly charged ions too weakly, so without outer waters a reaction that neutralises charge is often too favourable by many powers of ten.", "structures": "The learned potential OrbMol-v2, with a cheap continuum and corrections from DFT, searched the number of bound waters, the donors, the protons' places, the shape and the conformation. The lowest forms were then relaxed in B3LYP-D4 by PySCF, in C-PCM water with SMD's radii, with def2-SVP on H to F, def2-TZVP on heavier atoms (less the main groups' f functions), and diffuse functions on N, chalcogens and halogens. They were ranked by their free energy in ωB97M-V, the main method, less 8 kJ/mol for each bound water, which is our estimate of its gain from outer waters. The lowest was given outer waters, as were any close second and any likely form with one or two more bound waters, which may last only among outer ones. The lowest of those was then taken, by that method and the potential's vibrations, or by DFT's own where those were in doubt. It's used in every method. The model with no outer waters uses the form from which that cluster was begun, which needn't be its own lowest. Except under its clusters, a species is described below as it is with no outer waters.", "outer_waters": "The learned potential searched about 250 arrangements of the outer waters on that form, and B3LYP-D4 relaxed the whole of the likeliest cluster in which the solute keeps its protons and ligands. Its vibrations are from one-sided differences of DFT's forces, less the potential's estimate of their anharmonic error. A solute X has the chemical potential of X(H₂O)₁₂, less that of (H₂O)₁₂ at a twelfth of the liquid's concentration. One minimum so stands for the liquid's many arrangements. Bound waters may come off as it relaxes, which leaves more than 12 outer ones, and those further ones are subtracted at water's own chemical potential. The solute's conformation isn't searched again among the waters, so it may keep an inner hydrogen bond that they would really open. A free ligand, or an ion with only water's ligands, usually has the mean of two or three independent searches. Any CCSD(T) value with outer waters is ωB97M-V's, plus what CCSD(T) changes in the reaction without them, in which each proton is for this counted as H₃O⁺ less H₂O. There is none if a species has another form among the waters.", "free_energies": "All methods share the terms for nuclear motion: a rigid rotor with B3LYP-D4's unscaled harmonic vibrations, from differences of its forces, with Grimme's free-rotor entropy for modes under about 100 cm⁻¹. Small imaginary wavenumbers, which waters' nearly free turns often give, count as real. The terms include the spin's multiplicity and the symmetry number, which for a complex and its clusters is that of its donors on the nearest ideal polyhedron, halved if it's chiral and its ligand isn't. A linear complex has the whole molecule's, if that is larger. Other forms, conformers and orbital degeneracy aren't counted. Solutes are at 1 mol/L, and water is the pure liquid.", "energies": "Final energies are single points by PySCF, in the def2-TZVPD basis with density fitting, in SMD's continuum of water at 25 °C, with SMD18's radii for Br and I and at least 2 Å for each metal. Elements past Kr have def2's scalar-relativistic core potentials, and there is no other relativity, no spin–orbit coupling and no counterpoise correction. The second continuum is C-PCM, with 1.2 times the van der Waals radii (1.32 Å for H, and at least 2.4 Å for metals) and no surface tensions. The values in a vacuum are on the same structures. There most ions with two or more negative charges don't bind their last electrons, which only the basis holds in. Open shells are unrestricted. Several fillings of the centre's open shell were tried where its levels lie close.", "water": "With outer waters, a water molecule's chemical potential is the step from (H₂O)₁₂ to (H₂O)₁₃, by the means of about 16 searches of each. Without them, it's that of one molecule in the continuum, at 55.34 mol/L.", "properties": "Charges, spins and Wiberg's bond orders are of ωB97M-V's orbitals in SMD, in intrinsic atomic orbitals that are built on the free atoms' Hartree–Fock orbitals. The frontier levels are that calculation's too, where the lowest empty one is often a diffuse state, and the dipole is about the centre of mass.", "tests": "Of 464 species that were searched again with twice the starts, 13 came out over 14 kJ/mol lower with outer waters, which is 2.5 powers of ten in a constant, and 13 as much higher. The largest fall was 25 kJ/mol. Of 925 searches of outer waters on ions that had several, 1 ended over 25 kJ/mol above their middle one, or the lower of two. Such a stray is left out, but wouldn't be noticed in a complex with a ligand, which nearly always has only one. In 189 reactions with no outer waters, ωB97M-V/def2-QZVPPD was 2.9 kJ/mol from the main method on average (4.2% of their free energies' mean size). In 189 reactions with no outer waters, ωB97M-V by Psi4 was 0.9 kJ/mol from the main method on average (1.3% of their free energies' mean size).", "runs": "The runs below include those on rival forms, whose warnings needn't apply to the forms that are used."}, "results": [{"model": "with 12 outer waters", "equation": "[Ru(NO₃)(H₂O)₅]²⁺ + NO₃⁻ ⇌ [Ru(NO₃)₂(H₂O)₄]⁺ + H₂O", "known_error": "Against 553 binding constants that were measured, or follow from measured constants, ωB97M-V's values with 12 outer waters were 2.5 powers of ten off on average (50% of their mean size), with a mean error of +1.8. The other methods' average misses were: PBE0-D3(BJ) 3.3, r²SCAN-D4 2.9, CCSD(T) 2.5 (on 131). Between like-charged cases that differ only in the ion or the ligand, the 2741 changes were off by 67% of their measured mean size, and 92% of the 1754 of a power of ten or more had the right sign. Within one oxidation state, the 2708 changes were off by 67% of their measured mean size, and 92% of the 1736 of a power of ten or more had the right sign. The check of ωB97M-V, whose marks were 2 powers of ten, 50% and 85%, was missed. For the 270 with a ligand that we class, like this one, as binding by one donor, the mean error was +0.3, with a standard deviation of 1.9. For the 137 with this case's charges, the mean error was +1.3, with a standard deviation of 2.0. For the 27 with this ligand, the mean error was +0.6, with a standard deviation of 1.5. Too few have this ion to give an error for those.", "scatter": "Independent searches of one solute's outer waters scatter by about 6 kJ/mol, which here is a standard deviation of about 1.5 in the value.", "log₁₀ K of binding": {"ωB97M-V": -2.3, "PBE0-D3(BJ)": -1.7, "r²SCAN-D4": -0.5}, "agreement": "The 3 methods agree in sign, and span 1.8, or 78% of ωB97M-V's value. They share the structures and the model of the water, whose errors aren't in that spread."}, {"model": "with no outer waters", "equation": "[Ru(NO₃)(H₂O)₅]²⁺ + NO₃⁻ ⇌ [Ru(NO₃)₂(H₂O)₄]⁺ + H₂O", "known_error": "Against 553 binding constants that were measured, or follow from measured constants, ωB97M-V's values with no outer waters were 9.3 powers of ten off on average (185% of their mean size), with a mean error of +9.3. The other methods' average misses were: PBE0-D3(BJ) 10.0, r²SCAN-D4 10.1, LC-ωPBE-D3(BJ) 10.4, CCSD(T) 9.1 (on 188). Between like-charged cases that differ only in the ion or the ligand, the 2741 changes were off by 121% of their measured mean size, and 93% of the 1754 of a power of ten or more had the right sign. Within one oxidation state, the 2708 changes were off by 120% of their measured mean size, and 93% of the 1736 of a power of ten or more had the right sign. The check of ωB97M-V, whose marks were 2 powers of ten, 50% and 85%, was missed. For the 270 with a ligand that we class, like this one, as binding by one donor, the mean error was +6.9, with a standard deviation of 5.1. For the 137 with this case's charges, the mean error was +7.7, with a standard deviation of 4.2. For the 27 with this ligand, the mean error was +2.0, with a standard deviation of 1.7. Too few have this ion to give an error for those.", "log₁₀ K of binding": {"ωB97M-V": 4.0, "PBE0-D3(BJ)": 4.4, "r²SCAN-D4": 6.2, "LC-ωPBE-D3(BJ)": 3.2}, "agreement": "The 4 methods agree in sign, and span 3.0, or 75% of ωB97M-V's value. They share the structures and the model of the water, whose errors aren't in that spread.", "in_another_continuum": {"ωB97M-V in C-PCM": 9.3}}], "free_energy's_parts_kJ_per_mol": {"ωB97M-V energy in a vacuum": -885.3, "ωB97M-V SMD solvation": 849.4, "B3LYP-D4 nuclear motion, with spin and symmetry": 12.9, "total with no outer waters": -23.0, "ωB97M-V change to the model with outer waters": 36.0, "total with 12 outer waters": 13.0}, "species": [{"species": "[Ru(NO₃)(H₂O)₅]²⁺", "spin": "doublet", "spins_tried": ["doublet"], "ωB97M-V_⟨S²⟩": 0.752, "coordination_number": 6, "shape": "octahedral", "opposite_each_other": ["H₂O and H₂O", "H₂O and H₂O", "H₂O and O of NO₃"], "bonds_to_the_centre": [{"donor": "O of NO₃", "B3LYP-D4_lengths_Å": [2.0], "ωB97M-V_bond_orders": [0.49]}, {"donor": "H₂O", "B3LYP-D4_lengths_Å": [2.03, 2.032, 2.044, 2.086, 2.095], "ωB97M-V_bond_orders": [0.41, 0.4, 0.38, 0.35, 0.33]}], "ωB97M-V_charges_e": {"Ru": 1.43, "NO₃": -0.61, "H₂O, on average": 0.24}, "ωB97M-V_spin_on_the_centre": 0.91, "most_positive_proton": {"on": "O", "ωB97M-V_charge_e": 0.458, "B3LYP-D4_bond_length_Å": 0.975}, "ωB97M-V_levels_eV": {"highest filled": -10.538, "lowest empty": -1.786}, "ωB97M-V_dipole_D": 20.45, "ωB97M-V_SMD_solvation_energy_kJ_per_mol": -1042.4, "B3LYP-D4_zero_point_energy_kJ_per_mol": 382.1, "symmetry_number": 4, "searched": {"relaxations by the learned potential": 704, "constitutions ranked by DFT": 25, "forms that DFT began to relax": 11}, "its_clusters_with_outer_waters": [{"hydrogen_bonds_given_to_the_outer_waters": 9, "hydrogen_bonds_taken_from_them": 3, "ωB97M-V_charge_on_them_e": 0.72, "B3LYP-D4_bonds_to_the_centre_Å": {"O of NO₃": [2.05], "H₂O": [2.008, 2.019, 2.048, 2.09, 2.107]}, "ωB97M-V_chemical_potential_less_that_with_no_outer_waters_kJ_per_mol": -79.8}]}, {"species": "NO₃⁻", "spin": "singlet", "ωB97M-V_most_negative_donor's_charge_e": -0.6, "ωB97M-V_levels_eV": {"highest filled": -9.76, "lowest empty": 1.329}, "ωB97M-V_dipole_D": 0.0, "ωB97M-V_SMD_solvation_energy_kJ_per_mol": -255.6, "B3LYP-D4_zero_point_energy_kJ_per_mol": 36.6, "symmetry_number": 6, "searched": {"relaxations by the learned potential": 132, "constitutions ranked by DFT": 1, "forms that DFT began to relax": 1}, "its_clusters_with_outer_waters": [{"hydrogen_bonds_given_to_the_outer_waters": 0, "hydrogen_bonds_taken_from_them": 5, "ωB97M-V_charge_on_them_e": -0.22, "ωB97M-V_chemical_potential_less_that_with_no_outer_waters_kJ_per_mol": 8.0}, {"hydrogen_bonds_given_to_the_outer_waters": 0, "hydrogen_bonds_taken_from_them": 5, "ωB97M-V_charge_on_them_e": -0.22, "ωB97M-V_chemical_potential_less_that_with_no_outer_waters_kJ_per_mol": 6.3}, {"hydrogen_bonds_given_to_the_outer_waters": 0, "hydrogen_bonds_taken_from_them": 6, "ωB97M-V_charge_on_them_e": -0.24, "ωB97M-V_chemical_potential_less_that_with_no_outer_waters_kJ_per_mol": 8.5}]}, {"species": "[Ru(NO₃)₂(H₂O)₄]⁺", "spin": "doublet", "spins_tried": ["doublet"], "ωB97M-V_⟨S²⟩": 0.753, "coordination_number": 6, "shape": "octahedral", "opposite_each_other": ["H₂O and H₂O", "H₂O and O of NO₃", "H₂O and O of NO₃"], "bonds_to_the_centre": [{"donor": "O of NO₃", "B3LYP-D4_lengths_Å": [2.003, 2.003], "ωB97M-V_bond_orders": [0.48, 0.48]}, {"donor": "H₂O", "B3LYP-D4_lengths_Å": [2.047, 2.047, 2.096, 2.096], "ωB97M-V_bond_orders": [0.37, 0.37, 0.34, 0.34]}], "ωB97M-V_charges_e": {"Ru": 1.39, "NO₃, on average": -0.62, "H₂O, on average": 0.21}, "ωB97M-V_spin_on_the_centre": 0.9, "most_positive_proton": {"on": "O", "ωB97M-V_charge_e": 0.456, "B3LYP-D4_bond_length_Å": 0.974}, "ωB97M-V_levels_eV": {"highest filled": -10.319, "lowest empty": -1.771}, "ωB97M-V_dipole_D": 21.08, "ωB97M-V_SMD_solvation_energy_kJ_per_mol": -417.8, "B3LYP-D4_zero_point_energy_kJ_per_mol": 358.0, "symmetry_number": 2, "searched": {"relaxations by the learned potential": 1056, "constitutions ranked by DFT": 40, "forms that DFT began to relax": 16}, "other_forms": [{"form": "[Ru(NO₃)₂(H₂O)₃]⁺", "spin": "doublet", "shape": "octahedral", "donors": {"O of NO₃": 3, "H₂O": 3}, "free_energy_above_it_with_no_outer_waters_kJ_per_mol": {"ωB97M-V": 23.0, "PBE0-D3(BJ)": 21.5, "r²SCAN-D4": 18.4, "LC-ωPBE-D3(BJ)": 22.8}}], "B3LYP-D4_harmonic_wavenumbers_cm⁻¹": "18 23 44 61 137 159 166 171 173 186 196 215 216 231 240 260 270 296 322 331 338 402 420 438 448 490 513 727 731 744 757 789 791 796 797 808 819 849 874 983 1006 1298 1318 1540 1542 1589 1594 1596 1600 3545 3551 3697 3700 3747 3750 3778 3779", "B3LYP-D4_atoms_Å": "Ru 0.000 0.000 0.000; O -1.999 0.096 0.084; N -2.855 -0.893 -0.080; O -4.034 -0.588 -0.029; O -2.449 -2.037 -0.273; O -0.070 -0.076 -2.000; N -0.263 0.927 -2.834; O -0.382 2.073 -2.404; O -0.313 0.634 -4.016; O 0.222 -2.082 -0.099; O 0.067 -0.157 2.040; O -0.064 2.080 0.255; O 2.040 0.135 -0.092; H 0.753 -2.382 -0.859; H -0.680 -2.446 -0.229; H 0.375 0.614 2.549; H 0.497 -0.949 2.411; H -0.788 2.378 0.834; H -0.244 2.459 -0.633; H 2.454 0.917 0.316; H 2.564 -0.646 0.162", "its_clusters_with_outer_waters": [{"hydrogen_bonds_given_to_the_outer_waters": 6, "hydrogen_bonds_taken_from_them": 2, "ωB97M-V_charge_on_them_e": 0.55, "B3LYP-D4_bonds_to_the_centre_Å": {"O of NO₃": [2.038, 2.041], "H₂O": [2.011, 2.021, 2.091, 2.106]}, "ωB97M-V_chemical_potential_less_that_with_no_outer_waters_kJ_per_mol": -45.3}], "the_first_cluster's_B3LYP-D4_atoms_Å": "Ru 0.000 0.000 0.000; O -2.014 -0.121 0.305; N -2.889 -0.788 -0.399; O -4.056 -0.706 -0.039; O -2.527 -1.451 -1.374; O -0.331 1.268 -1.560; N -0.805 2.479 -1.524; O -1.087 3.011 -0.452; O -0.956 3.036 -2.610; O 0.171 -1.460 -1.508; O 0.294 -1.428 1.399; O -0.034 1.450 1.507; O 1.983 0.295 -0.147; H 0.647 -1.099 -2.332; H -0.752 -1.655 -1.770; H 0.748 -1.158 2.257; H 0.714 -2.261 1.047; H -0.458 1.193 2.375; H -0.526 2.213 1.149; H 2.407 0.631 0.717; H 2.520 -0.518 -0.396; O 3.168 0.929 2.072; H 3.986 0.402 1.913; H 2.639 0.416 2.722; O 4.252 -0.608 -2.853; H 3.406 -0.163 -3.050; H 4.022 -1.183 -2.087; O 3.121 -2.217 -4.952; H 3.734 -1.843 -4.286; H 3.044 -3.156 -4.722; O 1.385 -0.567 3.623; H 1.616 -1.213 4.308; H 0.589 -0.079 3.950; O 5.304 -0.549 1.131; H 6.118 -0.822 1.580; H 5.586 0.001 0.355; O 5.835 0.902 -1.120; H 5.274 0.460 -1.801; H 5.478 1.800 -1.044; O -0.091 1.410 -4.854; H -0.426 1.959 -4.116; H -0.885 1.042 -5.270; O 3.521 -1.824 -0.527; H 2.962 -2.578 -0.243; H 4.174 -1.628 0.183; O 1.421 -0.470 -3.548; H 0.873 0.167 -4.071; H 1.798 -1.121 -4.178; O 1.360 -3.432 0.018; H 1.096 -4.365 0.048; H 0.900 -3.030 -0.751; O -0.929 0.806 3.917; H -1.056 1.602 4.498; H -1.737 0.277 3.997; O -1.240 3.000 5.477; H -0.460 3.180 6.027; H -1.359 3.808 4.952"}], "run_times": ["a search by a learned potential (OrbMol-v2, with a cheap continuum), with single points by B3LYP-D4 in C-PCM water in PySCF, 4 runs (3 to 23 atoms): 18 to 374 s each on 8 vCPUs (AMD EPYC).", "relaxation of the likeliest forms by B3LYP-D4 in C-PCM water, in PySCF, 3 runs (18 to 20 atoms): 463 to 1,208 s each on 8 vCPUs (AMD EPYC).", "a search by a learned potential (OrbMol-v2, with a cheap continuum), with single points and forces by B3LYP-D4 in C-PCM water in PySCF, 2 runs (23 atoms): 547 to 643 s each on 8 vCPUs (AMD EPYC).", "relaxation of the likeliest forms by B3LYP-D4 in C-PCM water, in PySCF, 2 runs (3 to 4 atoms): 17 to 21 s each on 4 vCPUs (AMD EPYC).", "vibrations by B3LYP-D4 in C-PCM water, in PySCF, 2 runs (3 to 4 atoms): 5 to 14 s each on 4 vCPUs (AMD EPYC, Intel Xeon).", "def2-TZVPD single points in PySCF, in four functionals in SMD water, and in ωB97M-V also in C-PCM and a vacuum, 9 runs (3 to 21 atoms): 11 to 2,426 s each on 4 vCPUs (AMD EPYC, Intel Xeon).", "vibrations by B3LYP-D4 in C-PCM water, in PySCF, 3 runs (18 to 21 atoms): 511 to 768 s each on 16 vCPUs (AMD EPYC).", "a search of outer waters by a learned potential (OrbMol-v2, with a cheap continuum), 5 runs (40 to 57 atoms): 620 to 1,275 s each on 32 vCPUs (AMD EPYC, Intel Xeon).", "relaxation with outer waters by B3LYP-D4 in C-PCM water, in PySCF, 2 runs (56 to 57 atoms): 1,634 to 1,659 s each on 32 vCPUs (AMD EPYC).", "vibrations with outer waters by B3LYP-D4 in C-PCM water, in PySCF, 12 runs (40 to 57 atoms): 1,091 to 2,761 s each on 32 vCPUs (AMD EPYC, Intel Xeon).", "def2-TZVPD single points in PySCF, in three functionals in SMD water, 2 runs (56 to 57 atoms): 1,245 to 1,705 s each on 32 vCPUs (Intel Xeon).", "relaxation with outer waters by B3LYP-D4 in C-PCM water, in PySCF, 3 runs (40 atoms): 320 to 703 s each on 16 vCPUs (AMD EPYC, Intel Xeon).", "def2-TZVPD single points in PySCF, in three functionals in SMD water, 3 runs (40 atoms): 1,095 to 1,129 s each on 8 vCPUs (Intel Xeon).", "a search by a learned potential (OrbMol-v2, with a cheap continuum), with single points by B3LYP-D4 in C-PCM water in PySCF, 2 runs (21 to 24 atoms): 345 to 419 s each on 16 vCPUs (AMD EPYC).", "relaxation of the likeliest forms by B3LYP-D4 in C-PCM water, in PySCF, 2 runs (21 atoms): 822 to 1,424 s each on 16 vCPUs (AMD EPYC).", "a search by a learned potential (OrbMol-v2, with a cheap continuum), with single points and forces by B3LYP-D4 in C-PCM water in PySCF, 2 runs (24 atoms): 595 to 719 s each on 16 vCPUs (AMD EPYC)."]}